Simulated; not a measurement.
{"material": "amorphous Sm₀.₉Al₀.₁O₁.₀₉N₀.₂₇ on GaAs", "family": "amorphous insulators on silicon, germanium and other cubic channels", "design": {"channel": "GaAs", "host": "Sm", "guest": "Al", "share": 0.1, "nitrogen": 0.2}, "what": "one cell of amorphous Sm₀.₉Al₀.₁O₁.₀₉N₀.₂₇", "formula": "Al4Sm37N11O45", "method": "Quenched from the melt with the learned potential PET-MAD, which also gave the vibrations, and relaxed with its cell in r²SCAN (our DFT code). The gap with vibrations is from one snapshot, so its difference from the gap at rest is noisy. A gap is at Γ. It passes over one filled level for every 20 anions, and up to as many empty ones that are spread over fewer than ten atoms. The optical permittivity is from r²SCAN in VASP.", "check_against_measurements": {"summary": "This method failed its check, against internal photoemission from one group on 12 channels and photoemission from seven groups on silicon. Between channels, a change in the insulator's conduction edge over the channel's valence edge was 0.68 eV off (root mean square), where 0.5 was allowed and predicting no change gives 0.70. A change of insulator was 0.69 eV off for electrons, against 0.64, and 0.87 for holes, against 0.92. Without silica, both were about twice as far off as predicting no change. Against internal photoemission, the conduction edges of insulators other than silica lay 0.5 eV too low on silicon, on average, and 0.5 eV too high on germanium. Barriers for holes were 0.7 eV too high on average, and Al₂O₃'s and HfO₂'s on silicon 0.9 to 2.3 eV too high. Nine of the alloy channels weren't compared, SiGe among them. The channel's gap, which the barrier for electrons subtracts, is unchecked, as are the density, the permittivity and the bonds.", "properties": {}}, "known_limit": "Where our DFT code holds a lanthanide's 4f shell in the core, it uses pslibrary's PAW files with an added f projector. That projector was set by agreement with VASP, so a repeat in VASP isn't wholly independent.", "caveats": ["The learned potential treated Sm as Y. DFT has Sm with its 4f shell in the core, so the edges leave out any 4f levels.", "By our own rule, a cell is partly crystallised if its cations' strongest Bragg peak is over half a perfect crystal's. Glassy ones have 0.15 to 0.4 of it, and some lie between.", "The hybrid's gaps of these glasses can miss those of real films by about 2 eV either way. Silica's is 9.9 eV against a measured 8.9 (Afanas'ev and Stesmans, 2000)."], "quench_ps": 13.8, "partly_crystallised": false, "density_g_cm3": 7.003, "optical_permittivity_zz": 4.581, "gap_ev": {"r2scan": 2.6, "hse06": 3.322, "dielectric_dependent_pbe0": 3.809, "dielectric_dependent_pbe0_with_vibrations": 3.683}, "cations": {"Al": {"anions_around": 4.0, "median_bond_angstrom": 1.776}, "Sm": {"anions_around": 5.811, "median_bond_angstrom": 2.388}}, "largest_force_left_ev_angstrom": 0.045, "structure_from_learned_potential": {"lattice_angstrom": [[11.429, 0.0, 0.0], [0.0, 11.429, 0.0], [0.0, 0.0, 11.429]], "sites_fractional": [["O", 0.6114, 0.1667, 0.2745], ["Sm", 0.3135, 0.6552, 0.853], ["N", 0.5234, 0.1762, 0.5804], ["O", 0.6205, 0.9313, 0.1006], ["Sm", 0.5426, 0.7731, 0.365], ["Sm", 0.4573, 0.1817, 0.9148], ["N", 0.7616, 0.106, 0.4904], ["Sm", 0.2416, 0.9398, 0.9134], ["O", 0.1397, 0.0777, 0.2796], ["O", 0.0593, 0.1865, 0.5131], ["Sm", 0.9698, 0.0715, 0.9178], ["O", 0.134, 0.5917, 0.4033], ["Sm", 0.0977, 0.5766, 0.7021], ["O", 0.4229, 0.3305, 0.1572], ["N", 0.2389, 0.3837, 0.5885], ["Sm", 0.2943, 0.4366, 0.0287], ["Sm", 0.1271, 0.0912, 0.6697], ["Sm", 0.2347, 0.3234, 0.7811], ["N", 0.6966, 0.3974, 0.2065], ["Sm", 0.5734, 0.6826, 0.0121], ["O", 0.9212, 0.4409, 0.993], ["O", 0.1673, 0.5652, 0.1447], ["Sm", 0.9275, 0.3628, 0.8102], ["Al", 0.0774, 0.9614, 0.1929], ["N", 0.3015, 0.1108, 0.8007], ["O", 0.9764, 0.673, 0.8165], ["O", 0.4404, 0.9134, 0.2792], ["O", 0.4933, 0.6355, 0.8334], ["O", 0.5715, 0.065, 0.8004], ["Sm", 0.7635, 0.1055, 0.145], ["Sm", 0.9461, 0.8365, 0.7228], ["O", 0.4555, 0.4547, 0.4058], ["Sm", 0.7743, 0.8848, 0.5027], ["N", 0.6255, 0.1906, 0.0295], ["N", 0.1724, 0.5013, 0.8706], ["N", 0.0483, 0.2198, 0.7948], ["O", 0.6315, 0.5705, 0.6456], ["O", 0.0839, 0.9512, 0.7946], ["O", 0.2057, 0.3768, 0.331], ["Sm", 0.8058, 0.5808, 0.5705], ["Sm", 0.3926, 0.2884, 0.4923], ["Sm", 0.5281, 0.4894, 0.2259], ["Al", 0.4723, 0.9556, 0.1319], ["O", 0.8844, 0.2047, 0.2687], ["O", 0.7979, 0.4506, 0.4388], ["N", 0.4075, 0.3632, 0.8743], ["Sm", 0.7883, 0.8279, 0.1885], ["O", 0.6361, 0.5109, 0.9646], ["Sm", 0.7405, 0.2906, 0.3684], ["Sm", 0.2741, 0.7337, 0.1399], ["O", 0.9434, 0.9314, 0.2687], ["O", 0.0816, 0.7445, 0.6006], ["O", 0.9645, 0.9264, 0.527], ["O", 0.8425, 0.9645, 0.0412], ["O", 0.984, 0.4487, 0.2711], ["O", 0.6799, 0.9065, 0.3378], ["O", 0.5641, 0.883, 0.5543], ["Sm", 0.7295, 0.3592, 0.0154], ["Sm", 0.7032, 0.1572, 0.6785], ["O", 0.6595, 0.7936, 0.8809], ["O", 0.2679, 0.9886, 0.5556], ["O", 0.7794, 0.7674, 0.6528], ["Al", 0.1263, 0.5021, 0.2772], ["O", 0.9612, 0.4606, 0.6385], ["O", 0.106, 0.9966, 0.0471], ["Sm", 0.5662, 0.4594, 0.7957], ["O", 0.1641, 0.846, 0.2617], ["Sm", 0.9872, 0.3163, 0.1306], ["Sm", 0.5726, 0.0579, 0.423], ["O", 0.4147, 0.1021, 0.1145], ["Sm", 0.2659, 0.2202, 0.2231], ["O", 0.3863, 0.8642, 0.0425], ["O", 0.4007, 0.5971, 0.0741], ["O", 0.355, 0.742, 0.4423], ["Sm", 0.5938, 0.7469, 0.7092], ["N", 0.6215, 0.6678, 0.219], ["Sm", 0.0701, 0.3673, 0.4912], ["O", 0.1687, 0.2988, 0.0837], ["Sm", 0.2636, 0.802, 0.6036], ["O", 0.3728, 0.1431, 0.3697], ["O", 0.8969, 0.6802, 0.1337], ["O", 0.3492, 0.8437, 0.7678], ["O", 0.8299, 0.0136, 0.7842], ["Sm", 0.948, 0.0821, 0.4068], ["Sm", 0.3099, 0.5515, 0.4828], ["Sm", 0.0226, 0.6156, 0.9945], ["Sm", 0.2817, 0.9732, 0.3676], ["O", 0.187, 0.7494, 0.9747], ["Al", 0.5288, 0.2141, 0.1537], ["Sm", 0.6911, 0.9692, 0.9166], ["O", 0.2876, 0.6243, 0.6633], ["O", 0.7344, 0.3256, 0.7868], ["Sm", 0.4285, 0.0272, 0.678], ["Sm", 0.8133, 0.5583, 0.2691], ["O", 0.8763, 0.2085, 0.0195], ["Sm", 0.0222, 0.7681, 0.4081], ["N", 0.8411, 0.7087, 0.4106]]}, "structure_after_r2scan": {"lattice_angstrom": [[10.836, 0.173, 0.21], [0.173, 11.993, 0.093], [0.21, 0.093, 11.949]], "sites_fractional": [["O", 0.6195, 0.1672, 0.2783], ["Sm", 0.3331, 0.6572, 0.8652], ["N", 0.5184, 0.1783, 0.581], ["O", 0.6254, 0.9395, 0.1265], ["Sm", 0.5298, 0.7687, 0.3954], ["Sm", 0.4379, 0.1711, 0.9334], ["N", 0.7838, 0.0882, 0.4959], ["Sm", 0.2384, 0.9289, 0.918], ["O", 0.1405, 0.0592, 0.2689], ["O", 0.0925, 0.1997, 0.5141], ["Sm", 0.9716, 0.088, 0.9263], ["O", 0.1475, 0.5516, 0.4195], ["Sm", 0.0937, 0.5759, 0.7141], ["O", 0.4332, 0.3168, 0.1616], ["N", 0.2331, 0.4096, 0.6137], ["Sm", 0.319, 0.4354, 0.0306], ["Sm", 0.0954, 0.0952, 0.6791], ["Sm", 0.2122, 0.3232, 0.7995], ["N", 0.697, 0.4083, 0.2104], ["Sm", 0.6467, 0.6435, 0.9682], ["O", 0.9162, 0.4374, 0.0017], ["O", 0.2894, 0.5481, 0.2123], ["Sm", 0.8834, 0.3972, 0.8039], ["Al", 0.0721, 0.9525, 0.1896], ["N", 0.2664, 0.1117, 0.8144], ["O", 0.9443, 0.6487, 0.8377], ["O", 0.4119, 0.8835, 0.2686], ["O", 0.5299, 0.6193, 0.8024], ["O", 0.5634, 0.0746, 0.8091], ["Sm", 0.7869, 0.0967, 0.1641], ["Sm", 0.8963, 0.8179, 0.7685], ["O", 0.4543, 0.4244, 0.422], ["Sm", 0.828, 0.8872, 0.4798], ["N", 0.6295, 0.1728, 0.0351], ["N", 0.1824, 0.5104, 0.8894], ["N", 0.0142, 0.2451, 0.7858], ["O", 0.5726, 0.6401, 0.547], ["O", 0.0836, 0.9188, 0.7795], ["O", 0.1494, 0.3515, 0.311], ["Sm", 0.7964, 0.6025, 0.5364], ["Sm", 0.3615, 0.2724, 0.5007], ["Sm", 0.5027, 0.4926, 0.246], ["Al", 0.4658, 0.9524, 0.1458], ["O", 0.892, 0.2267, 0.2798], ["O", 0.8426, 0.4515, 0.4212], ["N", 0.4193, 0.3481, 0.8807], ["Sm", 0.7744, 0.8274, 0.1961], ["O", 0.6896, 0.4734, 0.8984], ["Sm", 0.7285, 0.308, 0.3711], ["Sm", 0.3194, 0.7374, 0.1461], ["O", 0.9187, 0.9591, 0.2525], ["O", 0.0338, 0.732, 0.6141], ["O", 0.0466, 0.9213, 0.4665], ["O", 0.8469, 0.9699, 0.0291], ["O", 0.031, 0.5259, 0.196], ["O", 0.6747, 0.8956, 0.3586], ["O", 0.5184, 0.9062, 0.5559], ["Sm", 0.722, 0.3445, 0.0334], ["Sm", 0.7134, 0.1476, 0.678], ["O", 0.6882, 0.7985, 0.8585], ["O", 0.2548, 0.0044, 0.577], ["O", 0.7706, 0.7803, 0.6268], ["Al", 0.1581, 0.4963, 0.2822], ["O", 0.9367, 0.4853, 0.6389], ["O", 0.1025, 0.9951, 0.0507], ["Sm", 0.5552, 0.4334, 0.7668], ["O", 0.1479, 0.8281, 0.2404], ["Sm", 0.001, 0.3349, 0.1398], ["Sm", 0.5751, 0.0568, 0.4326], ["O", 0.4139, 0.0943, 0.1345], ["Sm", 0.2612, 0.2056, 0.2255], ["O", 0.4013, 0.8829, 0.0349], ["O", 0.4416, 0.6029, 0.0303], ["O", 0.2933, 0.7605, 0.4586], ["Sm", 0.568, 0.7697, 0.6914], ["N", 0.6036, 0.6585, 0.2518], ["Sm", 0.0535, 0.3849, 0.5057], ["O", 0.1878, 0.2907, 0.0657], ["Sm", 0.2119, 0.8266, 0.6356], ["O", 0.3655, 0.1284, 0.3764], ["O", 0.8245, 0.6771, 0.0851], ["O", 0.3655, 0.8437, 0.7739], ["O", 0.8323, 0.0188, 0.7946], ["Sm", 0.9768, 0.1034, 0.4012], ["Sm", 0.3373, 0.5626, 0.518], ["Sm", 0.0201, 0.6067, 0.0046], ["Sm", 0.2614, 0.9594, 0.391], ["O", 0.1978, 0.7412, 0.9953], ["Al", 0.5314, 0.1955, 0.1605], ["Sm", 0.6754, 0.9731, 0.9332], ["O", 0.2827, 0.6493, 0.6797], ["O", 0.7226, 0.3257, 0.7214], ["Sm", 0.4182, 0.0346, 0.6841], ["Sm", 0.811, 0.566, 0.2514], ["O", 0.8894, 0.212, 0.0451], ["Sm", 0.073, 0.7352, 0.4009], ["N", 0.8635, 0.7094, 0.3853]]}, "run_times": ["r²SCAN and HSE06 on the channel's crystal in our DFT code (8 atoms): 46 s on 16 vCPUs (Intel Xeon).", "melt, quench and vibrations of the glass with PET-MAD, 6 runs (97 atoms): 1,919 to 2,380 s each on 4 vCPUs (AMD EPYC).", "r²SCAN relaxation of the glass in our DFT code, 6 runs (97 atoms): 232 to 1,202 s each on 16 vCPUs (AMD EPYC, Intel Xeon).", "levels of the glass in our DFT code, once with HSE06 and twice with dielectric-dependent PBE0, 6 runs (97 atoms): 254 to 548 s each on 16 vCPUs (AMD EPYC, Intel Xeon).", "melt and quench of the insulator on the channel with PET-MAD, 10 runs (224 atoms): 637 to 1,278 s each on 16 vCPUs (AMD EPYC, Intel Xeon).", "r²SCAN relaxation of the stack in our DFT code, 10 runs (224 atoms): 346 to 1,030 s each on 16 vCPUs (AMD EPYC, Intel Xeon)."]}